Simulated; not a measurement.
{"formula": "Ba3Sc4O9", "space_group": "R-3", "property": "surface energy and band edges", "of": {"face": "(0 0 0 1)", "termination": "Sc, with 3 O at 1.12 Å beneath it as cut"}, "method": {"name": "r²SCAN on a slab, with HSE06 for the band edges that are marked so", "program": "dft", "known_error": "In our tests on ten faces, ionisation energies were on average 0.4 eV off in HSE06 and 0.8 in r²SCAN, and up to 1.1 and 1.7 too low (MgO), and seven faces' affinities 0.3 and 0.4 eV off on average, and up to 0.9 and 1.2; the surface energy is untested."}, "notes": ["The band edges are the crystal's own, and leave out the face's states in the gap.", "The cut breaks 20.7 Sc–O (2.24 Å) bonds per nm², for the two new faces together.", "The slab is bare and stoichiometric. A learned potential (PET-OMat) chose its cut and starting positions, from which r²SCAN relaxed it, with its middle held. A reconstruction may have been missed.", "The remaining notes are on the crystal's structure and ground state.", "The gap in r²SCAN is typically 20 to 30% too narrow, by our tests."], "caution": "Some of these results are doubtful; see the notes after them.", "values": {"surface_energy_J_per_m2": 1.59, "ionisation_energy_eV": 2.37, "electron_affinity_eV": -1.73, "ionisation_energy_hse06_eV": 2.88, "electron_affinity_hse06_eV": -2.21, "gap_at_face_eV": 1.6, "empty_surface_states_below_conduction_bottom_eV": 2.49, "tensile_surface_stress_averaged_over_directions_N_per_m": -2.7, "outer_atoms_move_out_from_slab_middle_A": {"Sc": -0.4}}, "structure": {"cell": {"a": 5.791, "c": 23.806}, "sites": [["Ba", "3a", 0, 0, 0], ["Ba", "6c", 0, 0, 0.4213], ["Sc", "6c", 0, 0, 0.1577], ["Sc", "6c", 0, 0, 0.2821], ["O", "9e", 0.5, 0, 0], ["O", "18f", 0.011, 0.4824, 0.4438]], "relaxed_in": "r²SCAN", "starting_structure": "a guess, made by putting other elements into another crystal's structure, and relaxing or resizing it with learned potentials", "slab": {"atoms": 48, "thickness_A": 23.8, "surface_cell": {"a": 5.79, "b": 5.79, "gamma": 120.0}}}, "ground_state": {"method": "r²SCAN", "program": "dft", "energy_above_hull_meV_per_atom": 0, "magnetic_order": "none"}, "notes_on_the_results": {"notes": ["The lowest of the face's empty states lies only 0.77 eV under the vacuum level, and so may reach well outside the face."]}, "run_times": {"this_property": ["The learned potential PET-OMat, first guess at the structure, which DFT may not use (16 atoms): 9 s on 4 vCPUs (AMD EPYC).", "The learned potential PET-OMat, screening and relaxations of candidate slabs, 4 runs: from 2.1 min (at most 128 atoms, 1 face) to 6.7 min (at most 128 atoms, 14 faces) on 16 vCPUs, summing to 14 min.", "r²SCAN single point, 12 runs (cell with vacuum): from 11 s (48 atoms, 16 k-points) to 3.0 min (160 atoms, 8 k-points) on 16 vCPUs (AMD EPYC), summing to 12 min.", "r²SCAN single point, 6 runs: from 8 s (16 atoms, 4×4×4 k-mesh) to 35 s (32 atoms, 48 k-points) on 4 vCPUs (AMD EPYC), summing to 1.8 min.", "r²SCAN relaxation in a fixed cell, 9 runs (cell with vacuum): from 13 s (32 atoms, 9 k-points, 7 steps) to 2.1 min (160 atoms, 3 k-points, 10 steps) on 16 vCPUs (AMD EPYC), summing to 8.9 min.", "r²SCAN single point with band energies, 4 runs (cell with vacuum): from 26 s (48 atoms, 16 k-points, bands at 14 k-points) to 5.2 min (160 atoms, 8 k-points, bands at 22 k-points) on 16 vCPUs (AMD EPYC), summing to 12 min.", "r²SCAN single point with band energies, 2 runs (16 atoms, bands at 1 k-point): 6 s (25 k-points) and 7 s (32 k-points) on 4 vCPUs (AMD EPYC).", "HSE06 single point with band energies (16 atoms, 25 k-points, bands at 5 k-points): 15 s on 16 vCPUs (AMD EPYC).", "HSE06 single point, 4 runs (cell with vacuum): from 38 s (32 atoms, 9 k-points) to 3.4 min (96 atoms, 3 k-points) on 16 vCPUs (AMD EPYC), summing to 8.6 min.", "Together these used 15 vCPU-hours.", "These runs were for 5 cuts of its faces together."]}}